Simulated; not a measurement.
{"material": "amorphous SiO₂/largely crystalline HfO₂ with an oxide layer of 75% Sc and 25% Ta", "family": "dipole layers between amorphous silica and largely crystalline hafnia", "design": {"dopant": "Ta", "codopant": "Sc", "share": 75}, "added_cations_1e14_per_cm2": {"Sc": 5.44, "Ta": 1.81}, "method": "Learned potentials made this structure. NEP89 quenched the two films, and PET-MAD relaxed them, and then, with every mass set to 25 u, melted the middle of the stack at 5000 K, held it at 3200 K for 4.5 ps, cooled it to 1400 K in 9 ps and then to 100 K, and relaxed it. r²SCAN at 500 eV (PAW, Γ point, dipole correction) then relaxed it for up to 12 steps, towards 0.12 eV/Å. Atoms tagged 0 stayed where the potentials put them, and those tagged 2 moved as one body. The undoped stacks' and crystalline oxides' values were calculated beforehand in the DFT code, with the same PAW files. A threshold shift is the vacuum step of a blank, which is the same stack with a layer of HfO₂, less this stack's.", "check_against_measurements": "This method missed its check: for six elements, differences between mean shifts were 0.32 V off, where 0.25 was allowed and predicting no change gives 0.44. That supports a large change's direction, and not its size. The other quantities are unchecked. Measured with Sc alone, in other stacks: −0.05 V for a whole film of its oxide, with fixed charge taken out (Adachi et al., ECS Transactions 11(4), 157, 2007).", "limits": "There is no silicon channel, gate metal or fixed charge, and the layer was put at the interface by hand. The potentials have no explicit long-range electrostatics. PET-MAD's energies favour large dipoles more than r²SCAN's do, so it probably exaggerates differences between layers. The slab's free faces can set its gap. The melt's height is fixed by an assumed volume for each oxide, which the added thickness mostly repeats.", "note": "This is one small glass. Its step scatters from glass to glass by 0.6 to 1.2 V, depending on the layer, so only the mean of many is a prediction. A state's shares are as the DFT code divides it among the atoms, and another division would give other shares.", "zero_of_the_shifts": "The blank only adds HfO₂ to HfO₂, which should shift nothing, yet its vacuum step lies 0.26 ± 0.05 V from that of the stack with no layer, for an unknown cause. So the zero of these shifts is unsure by about that much, and those from the blank were mostly more negative than the measured ones. This layer's mean shift is negative from the blank and positive from the stack with no layer, so the calculation doesn't show which way it moves a threshold.", "threshold_shift_of_all_cells_V": {"mean": -0.131, "standard_error": 0.081, "cells": 126, "mean_from_the_stack_with_no_layer": 0.129}, "r2SCAN": {"vacuum_step_hafnia_less_silica_eV": -0.537, "slab_gap_eV": 3.604, "highest_filled_state_shares": {"O": 0.96, "Si": 0.0, "Hf": 0.04, "Sc": 0.0, "Ta": 0.0}, "lowest_empty_state_shares": {"O": 0.34, "Si": 0.0, "Hf": 0.42, "Sc": 0.1, "Ta": 0.14}, "threshold_shift_V": -0.47, "largest_force_left_eV_per_angstrom": 0.091, "dopants": {"Sc": {"effective_coordination_number": 4.58, "oxygen_bond_angstrom": 2.061, "share_of_its_oxygens_on_Si": 0.54, "share_of_its_oxygens_on_Hf": 0.46}, "Ta": {"effective_coordination_number": 5.25, "oxygen_bond_angstrom": 1.937, "share_of_its_oxygens_on_Si": 0.36, "share_of_its_oxygens_on_Hf": 0.55}}, "Si_O_Si_bridges": 41, "oxygens_on_one_Si": 14, "O_O_bonds": 0}, "structure_from_the_learned_potentials": {"cell_angstrom": [10.5, 10.5, 29.0], "elements": "O Si O Si O O O O O O Si O Si O O O O Si O Si O O O Si O O Si O O O O Si Si Si O O Si O Si O O O O O O O Si Si Si O Si O Si Si O Si O O O O Si O Si Si O O O O O O Si O O Hf O O Hf Hf Hf Hf O Hf O O Hf O Hf Hf Hf Hf O Hf O O O Hf O O Hf Hf O O O O O O O O O O O Hf Hf O O O O O Hf O Hf Hf O Hf Hf O O O Hf O O O O O O O Hf O O O O O O O O Sc O Sc O Sc O Ta Sc O O Ta O O O Sc O O O O Sc O", "tags": "0111001110100100101001000110011000001110001100011101000001111011111110112112122221121222211112211221122221221212112122212112111222211211111212111111111111111111111111", "positions_angstrom": [[3.092, 1.121, 7.587], [9.904, 8.173, 11.75], [5.134, 6.06, 10.023], [6.192, 10.411, 10.264], [2.183, 6.984, 5.795], [3.866, 6.94, 7.836], [1.764, 2.527, 9.241], [10.412, 7.21, 10.554], [2.963, 8.689, 11.374], [9.058, 6.115, 8.505], [5.448, 2.971, 14.223], [5.565, 9.463, 7.428], [1.804, 0.98, 8.552], [0.298, 4.704, 9.69], [3.583, 2.873, 5.773], [0.832, 9.074, 6.434], [6.785, 1.269, 9.632], [8.568, 6.41, 6.994], [1.987, 10.362, 9.665], [7.041, 9.083, 7.99], [3.903, 4.361, 8.07], [0.11, 7.856, 13.174], [1.005, 6.893, 8.107], [4.42, 4.039, 6.555], [9.868, 6.897, 6.105], [3.09, 0.892, 11.836], [6.988, 8.692, 12.53], [9.535, 0.22, 5.426], [8.294, 2.97, 8.055], [0.488, 1.646, 12.222], [4.611, 10.344, 10.062], [8.001, 0.454, 5.959], [0.483, 0.132, 6.161], [3.167, 1.306, 5.982], [6.786, 10.088, 5.221], [8.024, 4.979, 6.372], [1.726, 3.98, 9.993], [8.803, 4.039, 13.005], [7.484, 3.868, 12.137], [7.524, 7.674, 7.236], [7.779, 2.079, 5.78], [0.487, 0.898, 7.607], [6.942, 9.113, 9.585], [9.388, 1.436, 10.044], [7.997, 10.326, 7.488], [5.934, 3.531, 6.762], [3.774, 6.914, 6.192], [8.08, 2.274, 9.529], [3.163, 10.145, 10.78], [0.999, 8.638, 15.594], [7.532, 3.424, 6.704], [4.184, 5.851, 12.594], [3.947, 5.738, 8.943], [5.308, 9.598, 5.831], [4.627, 8.132, 5.48], [0.841, 7.464, 6.583], [4.285, 0.281, 5.414], [6.49, 2.768, 12.954], [6.567, 10.169, 11.843], [10.149, 9.734, 11.355], [9.808, 0.804, 11.488], [4.343, 5.45, 5.728], [10.493, 6.245, 9.246], [5.435, 6.145, 11.624], [7.744, 3.421, 10.615], [6.698, 5.269, 12.034], [2.066, 3.635, 11.539], [2.66, 5.339, 9.83], [8.67, 1.134, 12.591], [1.712, 0.873, 5.349], [0.758, 7.298, 14.565], [10.349, 6.31, 15.424], [3.703, 3.118, 21.773], [7.212, 9.959, 19.022], [5.159, 5.689, 17.685], [8.904, 8.365, 23.727], [0.25, 9.239, 17.457], [10.2, 3.113, 23.355], [2.289, 8.366, 22.254], [4.952, 3.114, 23.357], [6.424, 10.114, 21.965], [1.641, 2.494, 15.99], [7.161, 9.199, 14.032], [8.953, 6.613, 21.769], [3.17, 10.168, 19.601], [8.903, 1.367, 23.727], [10.2, 6.613, 23.355], [10.202, 10.113, 23.356], [7.538, 1.364, 22.252], [8.72, 6.504, 19.499], [5.068, 3.071, 17.731], [8.383, 3.106, 19.672], [7.882, 3.129, 17.738], [8.952, 10.113, 21.77], [3.655, 8.367, 23.73], [1.078, 3.103, 19.695], [8.334, 5.842, 17.623], [3.654, 4.87, 23.731], [2.288, 4.867, 22.256], [9.057, 1.514, 17.043], [3.613, 9.44, 14.075], [0.845, 4.864, 23.777], [3.654, 1.367, 23.73], [8.904, 4.866, 23.728], [1.175, 6.616, 21.966], [2.229, 6.728, 14.172], [8.954, 3.114, 21.769], [6.097, 8.363, 23.775], [2.229, 1.349, 20.119], [6.426, 3.113, 21.966], [1.827, 5.781, 17.583], [4.952, 10.113, 23.356], [2.667, 10.043, 15.609], [7.788, 8.245, 20.041], [6.096, 1.364, 23.778], [10.26, 3.293, 16.368], [1.175, 3.114, 21.968], [1.175, 10.116, 21.967], [7.539, 4.864, 22.252], [9.114, 10.082, 18.166], [2.287, 1.365, 22.256], [1.903, 6.75, 19.326], [2.037, 9.732, 17.953], [7.538, 8.364, 22.252], [5.158, 1.14, 17.126], [0.012, 7.468, 18.657], [7.513, 1.326, 20.058], [3.703, 10.115, 21.772], [4.951, 6.613, 23.355], [6.424, 6.614, 21.965], [3.704, 6.617, 21.771], [2.423, 4.839, 19.968], [10.008, 2.085, 19.022], [0.846, 8.364, 23.779], [7.102, 0.622, 17.282], [5.055, 0.089, 18.978], [3.51, 4.443, 17.864], [5.632, 1.571, 15.038], [3.6, 7.567, 18.471], [0.846, 1.363, 23.779], [3.218, 1.262, 16.613], [6.096, 4.863, 23.777], [4.443, 9.531, 16.576], [5.788, 4.286, 15.106], [2.004, 3.035, 18.013], [10.301, 5.244, 17.052], [4.673, 6.956, 15.406], [6.654, 4.563, 17.036], [1.172, 3.339, 14.123], [3.573, 7.89, 13.015], [8.296, 7.985, 11.918], [2.304, 2.294, 12.843], [7.211, 0.672, 13.896], [2.167, 8.538, 20.235], [8.541, 1.578, 15.108], [4.928, 7.738, 17.13], [7.569, 4.925, 20.11], [5.718, 7.716, 12.141], [2.045, 1.088, 14.438], [3.795, 5.353, 14.569], [3.038, 4.101, 15.968], [0.395, 0.678, 16.531], [3.952, 3.165, 13.604], [10.167, 4.702, 19.402], [9.778, 2.609, 13.81], [6.521, 8.372, 17.798]]}, "structure_after_r2SCAN": {"cell_angstrom": [10.5, 10.5, 29.0], "elements": "O Si O Si O O O O O O Si O Si O O O O Si O Si O O O Si O O Si O O O O Si Si Si O O Si O Si O O O O O O O Si Si Si O Si O Si Si O Si O O O O Si O Si Si O O O O O O Si O O Hf O O Hf Hf Hf Hf O Hf O O Hf O Hf Hf Hf Hf O Hf O O O Hf O O Hf Hf O O O O O O O O O O O Hf Hf O O O O O Hf O Hf Hf O Hf Hf O O O Hf O O O O O O O Hf O O O O O O O O Sc O Sc O Sc O Ta Sc O O Ta O O O Sc O O O O Sc O", "tags": "0111001110100100101001000110011000001110001100011101000001111011111110112112122221121222211112211221122221221212112122212112111222211211111212111111111111111111111111", "positions_angstrom": [[3.092, 1.121, 7.587], [9.839, 8.124, 11.716], [5.148, 6.036, 10.002], [6.157, 10.389, 10.252], [2.183, 6.984, 5.795], [3.866, 6.94, 7.836], [1.772, 2.516, 9.234], [10.4, 7.166, 10.549], [2.966, 8.6, 11.299], [9.058, 6.115, 8.505], [5.364, 2.873, 14.155], [5.565, 9.463, 7.428], [1.804, 0.98, 8.552], [0.306, 4.684, 9.649], [3.583, 2.873, 5.773], [0.832, 9.074, 6.434], [6.751, 1.257, 9.635], [8.568, 6.41, 6.994], [1.969, 10.326, 9.628], [7.041, 9.083, 7.99], [3.903, 4.361, 8.07], [0.016, 7.807, 13.144], [1.005, 6.893, 8.107], [4.42, 4.039, 6.555], [9.868, 6.897, 6.105], [3.036, 0.801, 11.816], [6.931, 8.617, 12.504], [9.535, 0.22, 5.426], [8.294, 2.97, 8.055], [0.428, 1.589, 12.167], [4.583, 10.319, 10.026], [8.001, 0.454, 5.959], [0.483, 0.132, 6.161], [3.167, 1.306, 5.982], [6.786, 10.088, 5.221], [8.024, 4.979, 6.372], [1.727, 3.968, 9.989], [8.721, 3.961, 13.044], [7.431, 3.799, 12.135], [7.524, 7.674, 7.236], [7.779, 2.079, 5.78], [0.487, 0.898, 7.607], [6.938, 9.109, 9.58], [9.354, 1.379, 9.997], [7.997, 10.326, 7.488], [5.934, 3.531, 6.762], [3.774, 6.914, 6.192], [8.06, 2.248, 9.516], [3.14, 10.072, 10.742], [0.891, 8.473, 15.551], [7.532, 3.424, 6.704], [4.12, 5.756, 12.529], [3.947, 5.738, 8.943], [5.308, 9.598, 5.831], [4.627, 8.132, 5.48], [0.841, 7.464, 6.583], [4.285, 0.281, 5.414], [6.415, 2.681, 12.893], [6.49, 10.101, 11.834], [10.094, 9.678, 11.314], [9.746, 0.744, 11.446], [4.343, 5.45, 5.728], [10.496, 6.227, 9.233], [5.396, 6.081, 11.613], [7.749, 3.387, 10.614], [6.648, 5.198, 12.033], [2.023, 3.603, 11.533], [2.665, 5.327, 9.835], [8.606, 1.069, 12.541], [1.712, 0.873, 5.349], [0.643, 7.164, 14.508], [10.2, 6.178, 15.328], [3.526, 2.984, 21.676], [7.061, 9.838, 18.948], [5.018, 5.574, 17.555], [8.726, 8.231, 23.63], [0.082, 9.1, 17.376], [10.023, 2.98, 23.259], [2.112, 8.232, 22.158], [4.775, 2.98, 23.26], [6.247, 9.98, 21.868], [1.542, 2.409, 15.946], [7.127, 9.116, 14.004], [8.776, 6.479, 21.673], [3.016, 10.051, 19.52], [8.726, 1.233, 23.63], [10.023, 6.479, 23.258], [10.024, 9.979, 23.259], [7.36, 1.23, 22.155], [8.549, 6.374, 19.42], [4.941, 2.955, 17.67], [8.226, 2.988, 19.576], [7.75, 2.996, 17.639], [8.775, 9.979, 21.673], [3.477, 8.233, 23.634], [0.924, 2.975, 19.612], [8.176, 5.714, 17.53], [3.477, 4.737, 23.634], [2.111, 4.733, 22.159], [8.92, 1.37, 16.981], [3.386, 9.32, 14.024], [0.667, 4.73, 23.681], [3.477, 1.233, 23.633], [8.727, 4.732, 23.631], [0.998, 6.482, 21.87], [2.094, 6.576, 14.08], [8.777, 2.98, 21.672], [5.92, 8.229, 23.678], [2.051, 1.216, 20.027], [6.248, 2.98, 21.87], [1.641, 5.621, 17.51], [4.774, 9.979, 23.26], [2.488, 9.941, 15.577], [7.614, 8.112, 19.952], [5.919, 1.23, 23.681], [10.136, 3.158, 16.272], [0.998, 2.98, 21.871], [0.998, 9.982, 21.87], [7.361, 4.73, 22.155], [8.96, 9.952, 18.09], [2.11, 1.232, 22.159], [1.73, 6.622, 19.231], [1.854, 9.592, 17.898], [7.36, 8.231, 22.155], [5.023, 1.03, 17.062], [-0.157, 7.332, 18.589], [7.357, 1.204, 19.96], [3.526, 9.981, 21.675], [4.774, 6.479, 23.259], [6.247, 6.48, 21.868], [3.526, 6.483, 21.674], [2.248, 4.716, 19.894], [9.861, 1.969, 18.921], [0.669, 8.23, 23.682], [6.961, 0.492, 17.197], [4.904, -0.024, 18.896], [3.39, 4.334, 17.822], [5.521, 1.471, 14.967], [3.419, 7.4, 18.324], [0.669, 1.23, 23.683], [3.073, 1.14, 16.603], [5.919, 4.729, 23.681], [4.258, 9.406, 16.497], [5.698, 4.184, 15.034], [1.882, 2.927, 17.952], [10.131, 5.117, 16.97], [4.532, 6.864, 15.267], [6.526, 4.444, 16.953], [1.105, 3.264, 14.077], [3.473, 7.775, 12.978], [8.23, 7.934, 11.851], [2.224, 2.21, 12.796], [7.123, 0.591, 13.839], [2.051, 8.397, 20.138], [8.431, 1.475, 15.048], [4.772, 7.61, 17.015], [7.387, 4.795, 20.011], [5.665, 7.64, 12.142], [1.965, 1.027, 14.395], [3.665, 5.221, 14.487], [2.954, 3.982, 15.921], [0.263, 0.524, 16.434], [3.876, 3.087, 13.54], [9.985, 4.574, 19.322], [9.701, 2.52, 13.814], [6.346, 8.258, 17.71]]}, "run_times": ["melt and quench of 2 cells with the learned potential PET-MAD, 64 runs (166 atoms): 2,144 to 5,477 s each on 4 vCPUs (AMD EPYC, Intel Xeon).", "r²SCAN relaxation, 127 runs (166 atoms): 121 to 1,001 s each on 16 vCPUs (AMD EPYC, Intel Xeon).", "HSE06 single point, 4 runs (166 atoms): 422 to 528 s each on 16 vCPUs (AMD EPYC)."]}